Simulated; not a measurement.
{"formula": "CaMgO2", "space_group": "Pmmn", "property": "band gap under pressure", "method": {"name": "r²SCAN, from cells of slightly less and more volume with the shape and atoms relaxed, at 0 K", "program": "dft", "known_error": "In our tests of r²SCAN on nine mostly stiff crystals without moments, the gap's dE/d ln V was on average 1.0 eV from the measured one and its dE/dP 7 meV per GPa, though a soft crystal's error per GPa can be many times that."}, "notes": ["The remaining notes are on the crystal's structure and ground state.", "The gap in r²SCAN is typically 20 to 30% too narrow, by our tests."], "caution": "Some of these results are doubtful; see the notes after them.", "values": {"gap_slope_with_pressure_meV_per_GPa": null, "gap_slope_with_log_volume_eV": null, "least_direct_gap_slope_with_log_volume_eV": null, "hydrostatic_bulk_modulus_GPa": 135}, "structure": {"origin_choice": 2, "cell": {"a": 3.148, "b": 4.598, "c": 6.398}, "sites": [["Ca", "2a", 0.25, 0.25, 0.1347], ["Mg", "2a", 0.25, 0.25, 0.6162], ["O", "2b", 0.25, 0.75, 0.147], ["O", "2b", 0.25, 0.75, 0.6022]], "relaxed_in": "r²SCAN", "starting_structure": "a calculated one from the Open Quantum Materials Database"}, "ground_state": {"method": "r²SCAN", "program": "dft", "energy_above_hull_meV_per_atom": 95, "band_gap_eV": 5.08, "magnetic_order": "none"}, "notes_on_the_results": {"notes": ["With 2% less and more volume (steps of 0.02 in ln V), and the shape and atoms relaxed, the pressure changes by +2.82 and −2.59 GPa, which is a bulk modulus of 135 GPa. Each 1% of volume changes a by 0.33%, b by 0.37% and c by 0.30%.", "The r²SCAN gap changes by −7 meV when squeezed and by −112 meV when stretched. Those make no single slope. The squeezed side alone gives a dE/d ln V of 0.36 eV and the stretched side −5.58, and neither counts as a result.", "The least direct gap changes by −7 meV when squeezed and by −112 meV when stretched. Those make no single slope. The squeezed side alone gives a dE/d ln V of 0.36 eV and the stretched side −5.58, and neither counts as a result."]}, "run_times": {"this_property": ["r²SCAN relaxation in a fixed cell, 6 runs (8 atoms, 400 k-points): from 6 s (5 steps) to 8 s (1 step) on 16 vCPUs (AMD EPYC), summing to 42 s.", "r²SCAN single point with band energies, 3 runs (8 atoms, 96 k-points): from 7 s to 10 s (both of those: bands at 78 k-points) on 4 vCPUs (AMD EPYC), summing to 24 s.", "Together these used 13 vCPU-minutes."]}}